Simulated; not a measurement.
{"series": "Capture at the levels of Fe_Ga–Ga_i in wurtzite GaN", "what_changes": "the charge", "about": "These values are gathered from the members' own records, and the series may have further members that aren't given here. A pair of members is compared in the methods that have both. The methods disagree on it if two put it in opposite orders, each by more than any stated margin, and it's otherwise too close to tell if one is within that margin. Signs are counted likewise. A percentage is null where the mean size is within the margin. Agreement between methods doesn't show that they're right.", "quantities": [{"quantity": "the level above the valence band, in eV", "methods_and_checks": ["DFT, in supercells of 120 to 224 sites, with the screened hybrid HSE06, r²SCAN with 1/ε∞ of exact exchange (DD-r²SCAN), the middle-range hybrid HISS and plain r²SCAN. Each has its own band edges and its own curves, along the line between the two charges' minima. A small v is a vacancy. HSE06's levels passed their lab check, missing 55 measured ones, mostly in Si, Ge and GaN, by 0.13 eV on average (10% of the gap), while HISS's and r²SCAN's failed it. HSE06's differences within a host missed by 0.14 eV, nearly their own mean size, its only three in oxides were about 0.4 eV too shallow, and no gate oxide or silicon nitride was checked."], "members": [{"member": "(+3/+2)", "note": "Its own record has further notes. In Fe_Ga–Ga_i(+3), Fe has left its site. In Fe_Ga–Ga_i(+2), Fe has left its site. It's outside the gap in r²SCAN.", "HSE06": 0.16, "DD-r²SCAN": 0.45, "HISS": 0.18, "r²SCAN": -0.1}, {"member": "(+2/+1)", "note": "Its own record has further notes. In Fe_Ga–Ga_i(+2), Fe has left its site. In Fe_Ga–Ga_i(+1), Fe has left its site.", "HSE06": 1.8, "DD-r²SCAN": 2.02, "HISS": 2.12, "r²SCAN": 1.2}], "agreement": {"margin": 0.03, "all methods": {"on_each_pair's_order": {"disagree": 0}}, "DD-r²SCAN against HSE06": {"on_each_member's_sign": {"disagree": 0}, "on_each_pair's_order": {"disagree": 0}, "mean_difference": 0.255, "mean_absolute_difference_as_percent_of_the_mean_size": 26.0, "mean_absolute_difference_in_changes_between_members_as_percent_of_their_mean_size": 4.3}, "HISS against HSE06": {"on_each_member's_sign": {"disagree": 0}, "on_each_pair's_order": {"disagree": 0}, "mean_difference": 0.17, "mean_absolute_difference_as_percent_of_the_mean_size": 17.3, "mean_absolute_difference_in_changes_between_members_as_percent_of_their_mean_size": 18.3}, "r²SCAN against HSE06": {"on_each_pair's_order": {"disagree": 0}, "mean_difference": -0.43, "mean_absolute_difference_as_percent_of_the_mean_size": 43.9, "mean_absolute_difference_in_changes_between_members_as_percent_of_their_mean_size": 20.7}}}, {"quantity": "the mean of the two charges' relaxation energies, in eV", "methods_and_checks": ["DFT, in supercells of 120 to 224 sites, with the screened hybrid HSE06, r²SCAN with 1/ε∞ of exact exchange (DD-r²SCAN), the middle-range hybrid HISS and plain r²SCAN. Each has its own band edges and its own curves, along the line between the two charges' minima. A small v is a vacancy. These missed their lab check: 20 in HSE06, mostly in GaN, were too large by 0.17 eV on average (53% of their mean), as an offset and not a factor, though changes within a host were good to 28%."], "members": [{"member": "(+3/+2)", "note": "Its own record has further notes. In Fe_Ga–Ga_i(+3), Fe has left its site. In Fe_Ga–Ga_i(+2), Fe has left its site.", "HSE06": 0.52, "DD-r²SCAN": 0.55, "HISS": 0.56, "r²SCAN": 0.52}, {"member": "(+2/+1)", "note": "Its own record has further notes. In Fe_Ga–Ga_i(+2), Fe has left its site. In Fe_Ga–Ga_i(+1), Fe has left its site.", "HSE06": 0.74, "DD-r²SCAN": 0.78, "HISS": 0.78, "r²SCAN": 0.7}], "agreement": {"margin": 0.03, "all methods": {"on_each_member's_sign": {"disagree": 0}, "on_each_pair's_order": {"disagree": 0}}, "DD-r²SCAN against HSE06": {"on_each_member's_sign": {"disagree": 0}, "on_each_pair's_order": {"disagree": 0}, "mean_difference": 0.035, "mean_absolute_difference_as_percent_of_the_mean_size": 5.6, "mean_absolute_difference_in_changes_between_members_as_percent_of_their_mean_size": 4.5}, "HISS against HSE06": {"on_each_member's_sign": {"disagree": 0}, "on_each_pair's_order": {"disagree": 0}, "mean_difference": 0.04, "mean_absolute_difference_as_percent_of_the_mean_size": 6.3, "mean_absolute_difference_in_changes_between_members_as_percent_of_their_mean_size": 0.0}, "r²SCAN against HSE06": {"on_each_member's_sign": {"disagree": 0}, "on_each_pair's_order": {"disagree": 0}, "mean_difference": -0.02, "mean_absolute_difference_as_percent_of_the_mean_size": 3.2, "mean_absolute_difference_in_changes_between_members_as_percent_of_their_mean_size": 18.2}}}, {"quantity": "the classical barrier to capturing a hole, in eV, where the level is in the gap and the curves give one under 2.5", "methods_and_checks": ["DFT, in supercells of 120 to 224 sites, with the screened hybrid HSE06, r²SCAN with 1/ε∞ of exact exchange (DD-r²SCAN), the middle-range hybrid HISS and plain r²SCAN. Each has its own band edges and its own curves, along the line between the two charges' minima. A small v is a vacancy. These missed their lab check: half of 16 in HSE06 were 0.12 to 2.3 eV where the measured activation energy is under 0.09, so a high one doesn't show that the real capture is slow."], "members": [{"member": "(+3/+2)", "note": "Its own record has further notes. In Fe_Ga–Ga_i(+3), Fe has left its site. In Fe_Ga–Ga_i(+2), Fe has left its site.", "HSE06": 0.06, "DD-r²SCAN": 0.01, "HISS": 0.07}, {"member": "(+2/+1)", "note": "Its own record has further notes. In Fe_Ga–Ga_i(+2), Fe has left its site. In Fe_Ga–Ga_i(+1), Fe has left its site. HSE06's rests on an extended curve."}]}]}